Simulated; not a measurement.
{"formula": "Er3CuSnS7", "space_group": "P6_3", "property": "surface energy and band edges", "of": {"face": "(1 0 -1 0)", "termination": "half a plane of Cu, with S at 0.68 Å beneath it as cut"}, "method": {"name": "r²SCAN on a slab, with HSE06 for the band edges that are marked so", "program": "our DFT code", "known_error": "In our tests on ten faces, ionisation energies were on average 0.4 eV off in HSE06 and 0.8 in r²SCAN, and up to 1.1 and 1.7 too low (MgO), and seven faces' affinities 0.3 and 0.4 eV off on average, and up to 0.9 and 1.2; the surface energy is untested."}, "notes": ["The band edges are the crystal's own, and leave out the face's states in the gap.", "The cut leaves half of one plane on each side, and a face that ends in a whole plane can have very different values.", "The cut breaks 10.0 Er–S (2.70 to 3.16 Å) and 3.3 Cu–S (2.21 Å) bonds per nm², besides 6.7 Er–Cu (3.11 Å) contacts, for the two new faces together.", "The band edges leave out the 4f levels of Er, which may really lie in the gap and set the ionisation energy or the affinity.", "The slab is bare and stoichiometric. A learned potential (PET-OMat) chose its cut and starting positions, from which r²SCAN relaxed it, with its middle held. A reconstruction may have been missed.", "The values leave out spin–orbit coupling.", "The remaining notes are on the crystal's structure and ground state.", "Er is calculated as trivalent, with its 4f electrons held in the core, so their moment and levels are left out. Its PAW file is pslibrary's, regenerated with an added f projector that was set by agreement with VASP.", "r²SCAN puts Cu's and Ag's filled d levels too high, so such a compound's gap is typically 0.6 to 1.1 eV too narrow, and can close.", "The ground state's values with spin–orbit coupling are our DFT code's without it, plus the changes that VASP finds in r²SCAN, since our DFT code can't add it with our PAW files that hold 4f electrons in the core."], "caution": "Some of these results are doubtful; see the notes after them.", "structure": {"cell": {"a": 9.634, "c": 6.234}, "sites": [["Er", "6c", 0.1553, 0.3604, 0], ["Cu", "2a", 0, 0, 0.1217], ["Sn", "2b", "1/3", "2/3", 0.4358], ["S", "2b", "1/3", "2/3", 0.8182], ["S", "6c", 0.0817, 0.5592, 0.2521], ["S", "6c", 0.1191, 0.2628, 0.5859]], "relaxed_in": "r²SCAN", "starting_structure": "a calculated one from the Materials Project", "slab": {"atoms": 72, "thickness_A": 25.0, "surface_cell": {"a": 6.23, "b": 9.63, "gamma": 90.0}}}, "values": {"surface_energy_J_per_m2": 0.59, "ionisation_energy_eV": 6.04, "electron_affinity_eV": 4.25, "ionisation_energy_hse06_eV": 6.51, "electron_affinity_hse06_eV": 4.03, "gap_at_face_eV": 1.57, "filled_surface_states_above_valence_top_eV": 0.21, "tensile_surface_stress_averaged_over_directions_N_per_m": -0.2, "outer_atoms_move_out_from_slab_middle_A": {"Cu": -0.79}}, "ground_state": {"method": "r²SCAN", "program": "our DFT code", "energy_above_hull_meV_per_atom": 31, "magnetic_order_without_4f_moments": "none"}, "notes_on_the_results": {"notes": ["Relaxing forms new Cu–S bonds of 2.22 Å in place of severed ones.", "It moves Cu atoms by up to 1.3 Å, so the values are of a face that has rearranged, and may no longer end as it was cut.", "The surface stress isn't converged with thickness: a thinner slab gives 0.1 N/m.", "Another cut of this face gives 0.58 J/m²."]}, "run_times": {"this_property": ["The learned potential PET-OMat, first guess at the structure, which DFT may not use (24 atoms): 11 s on 4 vCPUs (AMD EPYC).", "The learned potential PET-OMat, screening and relaxations of candidate slabs, 5 runs (at most 128 atoms): from 76 s (1 face) to 7.6 min (13 faces) on 16 vCPUs (AMD EPYC), summing to 17 min.", "Our DFT code, r²SCAN relaxation in a fixed cell, 8 runs (cell with vacuum): from 34 s (48 atoms, 6 k-points, 5 steps) to 7.3 min (120 atoms, 3 k-points, 11 steps) on 16 vCPUs (Intel Xeon), summing to 17 min.", "Our DFT code, r²SCAN single point, 22 runs: from 23 s (72 atoms, 2 k-points, cell with vacuum) to 60 min (120 atoms, 25 k-points, cell with vacuum) on 16 vCPUs (Intel Xeon), summing to 2.6 h.", "Our DFT code, r²SCAN single point, 6 runs: from 47 s (24 atoms, 28 k-points) to 89 s (24 atoms, 30 k-points) on 4 vCPUs (Intel Xeon), summing to 6.2 min.", "Our DFT code, r²SCAN single point with band energies, 4 runs (bands at 14 k-points, cell with vacuum): from 2.2 min (72 atoms, 12 k-points) to 5.8 min (120 atoms, 8 k-points) on 16 vCPUs (Intel Xeon), summing to 16 min.", "Our DFT code, r²SCAN single point with band energies (24 atoms, 36 k-points, bands at 1 k-point): 51 s on 4 vCPUs (Intel Xeon).", "Our DFT code, HSE06 single point with band energies (24 atoms, 36 k-points, bands at 2 k-points): 4.9 min on 16 vCPUs (Intel Xeon).", "Our DFT code, HSE06 single point, 4 runs (cell with vacuum): from 35 min (48 atoms, 4 k-points) to 55 min (72 atoms, 2 k-points) on 16 vCPUs (Intel Xeon), summing to 2.8 h.", "Together these used 101 vCPU-hours.", "These runs were for 8 cuts of its faces together."]}}